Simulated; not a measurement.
{"formula": "CaAu2Si2", "space_group": "P4/nmm", "property": "orbital make-up of the electronic states", "method": {"name": "r²SCAN, with Löwdin's projections of the states", "program": "our DFT code", "known_error": "In our tests on 61 crystals, our DFT code and VASP agreed within 0.05 eV on a centre and 1 point on a share nine times in ten, but another choice of orbitals often changes a share by 10 to 60% of itself, and typically moves a centre by 0.1 eV, or by 0.3 for an early metal's d and 0.7 for a metal's p."}, "notes": ["Our DFT code projects the states on free atoms' orbitals, made orthogonal by Löwdin's method, and our own script averages over energy, so counts and shares are approximate.", "A shell's centre is the mean energy of the middle 80% of its filled states, over all its element's atoms, and its marks are the means around their 10% and 90% points. Its count includes its share of the bonds, so a formally empty shell has one too.", "Energies are from the Fermi level, and states are counted down to −12 eV, or −17 for Si 3p. A shell may have gaps between its marks, so its centre is a mean and needn't be a level. Weight in a distant band can pull a mark far out, and the centre too.", "Densities of states are of both spins, and are converged to about 5%, except beside narrow peaks and in dips. Those at the Fermi level are averaged over about 0.1 eV, so beside a steep edge they take in its tail.", "The rest of the states lies in shells that aren't named, such as most elements' outer s, or in no orbital, as between the atoms. Most metals' empty p shells aren't projected on, so their neighbours' counts and shares take in part of that weight.", "The empty d shell of Ca is projected on for the shares, and not for the counts.", "The d shell of Ca is wide enough to take in part of the neighbours' states, so its weight at the Fermi level can be too high.", "These states are calculated without spin–orbit coupling, which would split Au 5d."], "caution": "The crystal's structure or ground state is in some doubt; see the notes after the results.", "values": {"filled_shells": {"Au 5d": {"electrons_per_atom": 9.6, "centre_eV": -5.74, "lower_mark_eV": -7.2, "upper_mark_eV": -3.7}, "Si 3p": {"electrons_per_atom": 3.3, "centre_eV": -3.71, "lower_mark_eV": -7.5, "upper_mark_eV": -0.6}}, "states_at_the_fermi_level_per_eV_per_atom": 0.33, "mean_states_per_eV_per_atom_in_ranges_from_the_fermi_level": {"−1.5 to 0 eV": 0.4, "−0.3 to 0 eV": 0.37, "0 to 0.3 eV": 0.33, "0 to 1.5 eV": 0.26}, "shares_at_the_fermi_level_percent": {"Si 3p": 49, "Ca 3d": 15, "Au 5d": 14, "the rest": 23}, "states_at_the_fermi_level_per_eV_per_atom_of_its_element": {"Ca 3d": 0.24, "Au 5d": 0.12, "Si 3p": 0.4}}, "structure": {"origin_choice": 2, "cell": {"a": 4.26, "c": 10.46}, "sites": [["Ca", "2c", 0.25, 0.25, 0.2462], ["Au", "2a", 0.75, 0.25, 0], ["Au", "2c", 0.25, 0.25, 0.6324], ["Si", "2b", 0.75, 0.25, 0.5], ["Si", "2c", 0.25, 0.25, 0.865]], "relaxed_in": "r²SCAN", "starting_structure": "a calculated one from the Alexandria database"}, "ground_state": {"method": "r²SCAN", "program": "our DFT code", "energy_above_hull_meV_per_atom": 42, "magnetic_order": "none"}, "notes_on_the_results": {"notes": ["Within 1.5 eV of the Fermi level the density of states, per eV and atom and averaged over about 0.1 eV, is highest (0.46) at the lower end of that range. Within 1.5 eV of the Fermi level it is lowest (0.13) at +1.35 eV.", "The remaining notes are on the crystal's structure and ground state.", "The crystal lies 42 meV per atom above another structure of this formula, one from the Materials Project in space group I4/mmm."]}, "run_times": {"this_property": ["Our DFT code, r²SCAN single point with density of states, 2 runs (10 atoms, 256 k-points, 1,792-point k-mesh for the density of states): 13 to 16 s each on 16 vCPUs (AMD EPYC).", "Of these, the runs added for the analysis of the shells (methods run: r²SCAN) used 3.5 vCPU-minutes.", "Of these, the runs added for the analysis of the Fermi level (methods run: r²SCAN) used 4.3 vCPU-minutes.", "A calculation may also rest on runs that weren't added for it."]}}